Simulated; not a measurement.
{"fragment": "AlI2", "formula": "AlI2", "face": "Mo(110)", "about": "Part of a network of reactions for the thermal atomic layer deposition of Mo on itself. The slab was cut from the crystal at rev-vdW-DF2's lattice (a = 3.149 Å), and is 6.7 Å thick, with its lowest 50% of atoms held. In rev-vdW-DF2's tests of this slab with Cl, CO and an adatom, a finer k-mesh than the energies' moved an energy of adsorption by up to 0.03 eV (1.5%), a wider cell (where the site was the same) by 0.02 eV (0.8%), and more held layers by 0.02 eV (0.9%), where the percentages are of those energies' mean size. ", "method": "Plane-wave PAW DFT. rev-vdW-DF2 made the structures and vibrations, from starts that learned potentials proposed, and r²SCAN+rVV10, optB88-vdW and RPBE are single points on those structures. optB88-vdW is close kin to rev-vdW-DF2, so their agreement shows little, and RPBE has no dispersion, so it binds large fragments too weakly. A star marks what is adsorbed. Each fragment is alone in its cell on a clean face, where a film that grows is crowded and rough. Energies are electronic, with no zero-point energy unless they say so. The slab is Mo64, with its lowest 32 atoms held, in a cell of 1.12 nm² by 22.5 Å, with a dipole correction. Its k-mesh is 2×2 shifted for structures and 3×3 for energies, which are extrapolated from a Gaussian smearing of 0.2 eV. Each energy had a search for lower electronic states. rev-vdW-DF2's also tested for a magnet, and the other methods have spin only where it found one. Free molecules and solids were relaxed in rev-vdW-DF2 too, in cells and meshes of their own, and each method has one cutoff for them and the slab. Atoms count as bonded within 1.22 times the sum of their covalent radii plus 0.1 Å, and hollows of different stacking aren't told apart. Wavenumbers are with the slab held still, so by the reduced mass the stretch of a bond to one of its atoms is too low, by up to about half where that atom is much the lighter.", "search": "The learned potential PET-MAD relaxed 112 starts, which were made by docking it at random sites. Another learned potential relaxed 144 more starts. DFT relaxed 5 of the proposed structures.", "known_errors": ["Against 9 binding energies of H, O and small molecules on Ru, Rh and Ir, derived from measurements, the mean absolute error was 0.33 eV (29% of the mean size) in rev-vdW-DF2, 0.49 (43%) in r²SCAN+rVV10, 0.33 (29%) in optB88-vdW and 0.29 (25%) in RPBE. In rev-vdW-DF2, all of them were too strong. RPBE's error is mostly that of NH₃ and two alkanes, which it binds too weakly or not at all. In rev-vdW-DF2, 7 differences between them of over 0.2 eV (0.61 on average) were 25% off, and 100% had the right sign. So rev-vdW-DF2 missed our pass mark (0.2 eV and 25%, with differences under 50% off and 85% right in sign). Trends between faces are barely tested. No measured case had a halogen, a precursor or a large ligand, or was on Mo or a compound.", "In all 26 whole reactions that were checked against tabulated enthalpies (of metal halides, carbonyls and RuO₄), all four methods put the way from the gaseous precursor to the film too far uphill, by a mean 1.6 to 1.9 eV a molecule (47% to 57% of the mean size). Their spread doesn't show this error, and how it's shared among the steps is unknown.", "A random 75 early fragments were searched again, about three times as hard and from another seed. In rev-vdW-DF2 that found a state over 0.1 eV lower (3% of a mean formation energy) in 6 of them, by at most 0.8 eV. The larger ones among them had had about 50 to 65 starts on PET-MAD, where later ones have 112."], "first_starts_that_became_something_else_on_PET-MAD": {"Al* + 2 I*": 84, "AlI* + I*": 28}, "outcome": "No minimum was found in which it stays whole. In rev-vdW-DF2 the lowest of its starts relaxed to Al* + 2 I*.", "run_times": ["a search for a fragment's poses with the learned potential PET-MAD (67 atoms): 146 s on 16 vCPUs (AMD EPYC).", "relaxations with a learned potential, and not DFT (67 atoms): 16 s on one shared H100.", "rev-vdW-DF2 relaxation of a slab, 6 runs (64 to 67 atoms): 29 to 248 s each on 16 vCPUs (AMD EPYC, Intel Xeon).", "rev-vdW-DF2 single point on a slab, with a search for lower electronic states, 2 runs (64 atoms): 19 to 242 s each on 16 vCPUs (AMD EPYC).", "r²SCAN+rVV10 single point on a slab, with a search for lower electronic states (64 atoms): 123 s on 16 vCPUs (AMD EPYC).", "optB88-vdW single point on a slab, with a search for lower electronic states (64 atoms): 37 s on 16 vCPUs (AMD EPYC).", "RPBE single point on a slab, with a search for lower electronic states (64 atoms): 32 s on 16 vCPUs (AMD EPYC)."]}